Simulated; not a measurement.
{"formula": "ZrO2", "space_group": "P4/nbm", "property": "relaxed structure and formation energy", "method": {"name": "r²SCAN", "program": "dft", "known_error": "On oxides and halides in our tests, it missed measured formation enthalpies by 0.07 eV per atom and volumes by 1% on average. Its competing phases and elements may have used any of our builds. Put on one zero, their energies agreed within 0.13 meV per atom in nine of ten, but about one magnetic run in fifty ended in another state."}, "notes": ["A learned potential took the relaxation's first steps, and DFT finished it. No distortion of lower symmetry was looked for, except any that an order of spins or orbitals brings, so the crystal may be unstable against one.", "The hull is built from a list of measured and predicted phases of these elements, in the same method. Most of those were relaxed by a learned potential and then loosely by DFT, which in a few left the potential's cell as it was.", "In our tests the cohesive energies of 22 transition metals missed by 0.4 eV per atom on average, and a compound carries its elements' errors in proportion.", "A label such as Zr1 counts that element's sites, in the structure's order.", "The formation energy is relative to ω-Zr (lower in r²SCAN than its usual form) and O₂ molecules.", "A real form can lie above another if it is made at high pressure or temperature. DFT can also misrank two forms, as r²SCAN puts rutile above anatase, and hcp Co above bcc.", "The gap in r²SCAN is typically 20 to 30% too narrow, by our tests."], "caution": "Some of these results are doubtful; see the notes after them.", "structure": {"origin_choice": 2, "cell": {"a": 5.132, "c": 5.094}, "sites": [["Zr", "2a", 0.25, 0.25, 0], ["Zr", "2d", 0.75, 0.25, 0.5], ["O", "8m", 0.0314, 0.9686, 0.2443]], "relaxed_in": "r²SCAN", "before_relaxation": {"source": "a calculated one from the Alexandria database", "space_group": "P4/nbm", "origin_choice": 2, "cell": {"a": 5.196, "c": 5.155}, "sites": [["Zr", "2a", 0.25, 0.25, 0], ["Zr", "2d", 0.75, 0.25, 0.5], ["O", "8m", 0.0323, 0.9677, 0.2438]]}}, "values": {"formation_energy_eV_per_atom": -3.706, "energy_above_hull_meV_per_atom": 36, "cohesive_energy_eV_per_atom": 7.5, "band_gap_eV": 4.59, "gap_is_direct": false, "least_direct_gap_eV": 4.67, "density_g_per_cm3": 6.1, "volume_Å3_per_atom": 11.18, "magnetic_order": "none", "dimensions_of_bonding": 3, "is_polar": false, "nearest_neighbours_Å": {"Zr–O": 2.05}, "neighbours": {"Zr1": "8 O at 2.21 Å [distorted ZrO₈ cube]", "Zr2": "8 O (4 at 2.05 and 4 at 2.42 Å) [distorted ZrO₈ cube]", "O": "4 Zr (1 at 2.05, 2 at 2.21 and 1 at 2.42 Å)"}, "shortest_distances_of_other_pairs_Å": {"Zr–Zr": 3.62}, "lowest_mixture_of_other_formulas": [{"formula": "Zr7O13", "space_group": "P-1", "share_of_atoms": 0.952, "formation_energy_eV_per_atom": -3.545, "structure_is_by_analogy": true}, {"formula": "O2", "space_group": "C2/m", "share_of_atoms": 0.048, "formation_energy_eV_per_atom": -0.028, "structure_is_from": "the Materials Project"}], "energy_above_that_mixture_meV_per_atom": -329}, "measured": ["Measured at an unlisted temperature, in space group Fm-3m: a = 5.090 Å (Katz, Journal of the American Ceramic Society 54, 531, 1971; COD 1521753). The relaxed volume is 1.7% larger. The relaxed crystal is less symmetric than the measured one: its cell's shape differs by strains of up to 0.5%, and its atoms are displaced by up to 0.23 Å. The measured crystal has a quarter as many atoms in its primitive cell.", "The measured melting point is 2983 K, for the crystal whose published structure has space group Fm-3m (quoted by Hong et al., Scientific Reports, 2018).", "The measured heat of fusion is 18.3 ± 2.3 kJ per mole of atoms, at 2,710 °C, by drop-and-catch calorimetry, on polycrystalline beads, for the crystal whose published structure has space group Fm-3m (Hong et al., Scientific Reports, 2018).", "Measured on ZrO2 (phase not stated): band gap 5.8 eV.", "Measured on ZrO2 (P21/c): cohesive energy 7.59 eV per atom (atomization enthalpy at 298 K, from measured heats, thermochemical cycle).", "Measured on ZrO2 (phase not stated): cohesive energy 7.573 eV per atom (heats of formation).", "Measured on ZrO2 (phase not stated): cohesive energy 7.7 eV per atom (heat of atomization, solid oxide).", "Measured on ZrO2 (phase not stated): density 5.68 g/cm³ (powder, 298 K).", "Measured on ZrO2 (α, monoclinic, P21/c): density 5.68 g/cm³ (293 K).", "Measured on ZrO2 (phase not stated): density 5.76 g/cm³.", "Measured on ZrO2 (baddeleyite, P21/c): formation enthalpy -1100.6 kJ/mol.", "Measured on ZrO2 (monoclinic, P21/c): formation enthalpy -1100.6 kJ/mol, or -3.8023 eV/atom (298 K).", "Measured on ZrO2 (phase not stated): formation enthalpy -1097.5 kJ/mol, or -3.7915 eV/atom (single crystal, 298.15 K, combustion calorimetry).", "Measured on ZrO2 (monoclinic, P21/c): smallest direct gap 5.3 eV (electron energy loss spectroscopy).", "Measured on ZrO2 (P21/c): volume 11.88 Å³/atom (diffraction).", "Measured on ZrO2 (P21/c): volume 11.70 Å³/atom (diffraction)."], "notes_on_the_results": {"notes": ["Through its 8 O, each Zr shares edges with 12 Zr.", "The crystal lies 36 meV per atom above another structure of this formula, a measured one (COD 2300296) in space group P2_1/c. That structure has a formation energy of −3.742 eV per atom and 11.8 Å³ per atom, and is listed with 12 atoms in its primitive cell. On its own mesh of k-points, that structure's gap is 4.2 eV in r²SCAN.", "No moments survive from a start with parallel spins.", "The band gap is indirect, from a point near k = (0.49, 0.05, 0.06) to Γ. The least direct gap lies at Γ. Here k is in the reciprocal axes of the conventional cell."]}, "run_times": {"relaxation_and_ground_state": ["The learned potential PET-MAD, first guess at the structure, which DFT may not use (12 atoms): 14 s on 4 vCPUs (Intel Xeon).", "r²SCAN single point, 2 runs (12 atoms): 7 s (5×5×5 k-mesh, spin-polarised) and 10 s (250 k-points) on 4 vCPUs (Intel Xeon).", "r²SCAN relaxation (12 atoms, 5×5×5 k-mesh, 4 steps): 10 s on 4 vCPUs (Intel Xeon).", "r²SCAN single point with band energies, 4 runs (12 atoms, 5×5×5 k-mesh): from 8 s (bands at 11 k-points) to 18 s (bands at 69 k-points) on 4 vCPUs (Intel Xeon), summing to 44 s.", "Together these used 5.7 vCPU-minutes."]}}